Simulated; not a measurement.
{"series": "the vacancy at site 66 in a stack of Si₀.₇₅Ge₀.₂₅ on Si(001), and in stacks of the same bonding, by the alloy's share of Ge", "what_changes": "the alloy's share of Ge", "about": "These values are gathered from the members' own records, and the series may have further members that aren't given here. A pair of members is compared in the methods that have both. The methods disagree on it if two put it in opposite orders, each by more than any stated margin, and it's otherwise too close to tell if one is within that margin. Signs are counted likewise. A percentage is null where the mean size is within the margin. Agreement between methods doesn't show that they're right.", "quantities": [{"quantity": "the level 0/−1, in eV over the valence edge that each member names", "methods_and_checks": ["Plane-wave PAW DFT, with waves that fade out about a cutoff of 510 eV and end at 561, the one k-point (¼, ¼, ¼) and 0.01 eV of Gaussian smearing. The meta-GGA r²SCAN and the screened hybrid HSE06 each relaxed all the atoms, at a fixed lattice. Each cell is a periodic stack of 200 to 350 atoms or so, and a charge's images are corrected for in a model of layered dielectrics. Each charge has the lowest form that a search found near that site with the charge kept at the defect. Where a level lies outside the stack's gap, one of its charges is only metastable, and may lie several eV over a form that gives its carrier to the bands. A layer's band edges are calculated apart, in the same functional on a k-mesh, and lined up by the potential at its inner atoms. They are the bulk material's, and lack a thin layer's confinement, though a monolayer's are those of the lone sheet. A crystal's have r²SCAN's shift from spin–orbit coupling, which nothing else has, and a glass's lie in the tails of its bands. Against 10 measured levels of dangling bonds at Si and SiC under SiO₂, HSE06 was 0.58 eV off on average (28% of the gap). That failed our check, as it did no better between like cases than predicting no change. On Si its +1/0 levels were on average 0.31 eV too low (28%), and its 0/−1 levels 0.13 eV too high (12%). On SiC those of a C adatom over a second-layer C, which may not be the measured centre, were 2.01 eV too high (62%). Against 46 measured levels of main-group defects in bulk crystals, placed in the middle of such stacks' channels, HSE06 gave a value for 43, and was 0.13 eV off on average (7% of the gap). That missed our marks, but beat predicting no change between like cases. Against 24 measured levels of transition metals placed likewise, HSE06 was 0.18 eV off on average (13% of the gap). That passed our check. Against 7 measured valence offsets of heterojunctions, HSE06 was 0.12 eV off on average (23% of their size). That missed our marks, but beat predicting no change between like cases. HSE06's isotropic hyperfine couplings were a median of 22% from 9 measured ones. That missed our marks, but beat predicting no change between like cases."], "members": [{"member": "25%: a vacancy of Si, 7.6 Å into the Si₀.₇₅Ge₀.₂₅ from interface 1, the (001) interface of Si₀.₇₅Ge₀.₂₅ under Si (at Si66, which was bonded to three Si and one Ge), from the valence edge of Si₀.₇₅Ge₀.₂₅", "HSE06": 0.57, "HISS": 0.73, "TASK": 0.42, "r²SCAN": 0.34}, {"member": "50%: a vacancy of Si, 7.7 Å into the Si₀.₅Ge₀.₅ from interface 1, the (001) interface of Si₀.₅Ge₀.₅ under Si (at Si66, which was bonded to two Ge and two Si), from the valence edge of Si₀.₅Ge₀.₅", "HSE06": 0.4, "HISS": 0.54, "TASK": 0.27, "r²SCAN": 0.19}, {"member": "100%: a vacancy of Ge, 8.0 Å into the Ge from interface 1, the (001) interface of Ge under Si (at Ge66, which was bonded to four Ge), from the valence edge of Ge", "HSE06": 0.08, "HISS": 0.22, "TASK": -0.02, "r²SCAN": -0.12}], "agreement": {"margin": 0.05, "HISS against HSE06": {"on_each_member's_sign": {"agree": 3, "disagree": 0}, "on_each_pair's_order": {"agree": 3, "disagree": 0}, "mean_difference": 0.147, "mean_absolute_difference_as_percent_of_the_mean_size": 41.9, "mean_absolute_difference_in_changes_between_members_as_percent_of_their_mean_size": 4.1}, "TASK against HSE06": {"on_each_member's_sign": {"agree": 2, "disagree": 0, "too_close_to_tell": 1}, "on_each_pair's_order": {"agree": 3, "disagree": 0}, "mean_difference": -0.127, "mean_absolute_difference_as_percent_of_the_mean_size": 36.2, "mean_absolute_difference_in_changes_between_members_as_percent_of_their_mean_size": 10.2}, "r²SCAN against HSE06": {"on_each_member's_sign": {"agree": 2, "disagree": 1}, "on_each_pair's_order": {"agree": 3, "disagree": 0}, "mean_difference": -0.213, "mean_absolute_difference_as_percent_of_the_mean_size": 61.0, "mean_absolute_difference_in_changes_between_members_as_percent_of_their_mean_size": 6.1}}}, {"quantity": "the level −1/−2, in eV over the valence edge that each member names", "methods_and_checks": ["Plane-wave PAW DFT, with waves that fade out about a cutoff of 510 eV and end at 561, the one k-point (¼, ¼, ¼) and 0.01 eV of Gaussian smearing. The meta-GGA r²SCAN and the screened hybrid HSE06 each relaxed all the atoms, at a fixed lattice. Each cell is a periodic stack of 200 to 350 atoms or so, and a charge's images are corrected for in a model of layered dielectrics. Each charge has the lowest form that a search found near that site with the charge kept at the defect. Where a level lies outside the stack's gap, one of its charges is only metastable, and may lie several eV over a form that gives its carrier to the bands. A layer's band edges are calculated apart, in the same functional on a k-mesh, and lined up by the potential at its inner atoms. They are the bulk material's, and lack a thin layer's confinement, though a monolayer's are those of the lone sheet. A crystal's have r²SCAN's shift from spin–orbit coupling, which nothing else has, and a glass's lie in the tails of its bands. Against 10 measured levels of dangling bonds at Si and SiC under SiO₂, HSE06 was 0.58 eV off on average (28% of the gap). That failed our check, as it did no better between like cases than predicting no change. On Si its +1/0 levels were on average 0.31 eV too low (28%), and its 0/−1 levels 0.13 eV too high (12%). On SiC those of a C adatom over a second-layer C, which may not be the measured centre, were 2.01 eV too high (62%). Against 46 measured levels of main-group defects in bulk crystals, placed in the middle of such stacks' channels, HSE06 gave a value for 43, and was 0.13 eV off on average (7% of the gap). That missed our marks, but beat predicting no change between like cases. Against 24 measured levels of transition metals placed likewise, HSE06 was 0.18 eV off on average (13% of the gap). That passed our check. Against 7 measured valence offsets of heterojunctions, HSE06 was 0.12 eV off on average (23% of their size). That missed our marks, but beat predicting no change between like cases. HSE06's isotropic hyperfine couplings were a median of 22% from 9 measured ones. That missed our marks, but beat predicting no change between like cases."], "members": [{"member": "25%: a vacancy of Si, 7.6 Å into the Si₀.₇₅Ge₀.₂₅ from interface 1, the (001) interface of Si₀.₇₅Ge₀.₂₅ under Si (at Si66, which was bonded to three Si and one Ge), from the valence edge of Si₀.₇₅Ge₀.₂₅", "HSE06": 0.75, "HISS": 1.05, "TASK": 0.57, "r²SCAN": 0.54}, {"member": "50%: a vacancy of Si, 7.7 Å into the Si₀.₅Ge₀.₅ from interface 1, the (001) interface of Si₀.₅Ge₀.₅ under Si (at Si66, which was bonded to two Ge and two Si), from the valence edge of Si₀.₅Ge₀.₅", "HSE06": 0.65, "HISS": 0.96, "TASK": 0.55, "r²SCAN": 0.41}, {"member": "100%: a vacancy of Ge, 8.0 Å into the Ge from interface 1, the (001) interface of Ge under Si (at Ge66, which was bonded to four Ge), from the valence edge of Ge", "HSE06": 0.27, "HISS": 0.49, "TASK": 0.24, "r²SCAN": 0.06}], "agreement": {"margin": 0.05, "HISS against HSE06": {"on_each_member's_sign": {"agree": 3, "disagree": 0}, "on_each_pair's_order": {"agree": 3, "disagree": 0}, "mean_difference": 0.277, "mean_absolute_difference_as_percent_of_the_mean_size": 49.7, "mean_absolute_difference_in_changes_between_members_as_percent_of_their_mean_size": 18.7}, "TASK against HSE06": {"on_each_member's_sign": {"agree": 3, "disagree": 0}, "on_each_pair's_order": {"agree": 2, "disagree": 0, "too_close_to_tell": 1}, "mean_difference": -0.103, "mean_absolute_difference_as_percent_of_the_mean_size": 18.6, "mean_absolute_difference_in_changes_between_members_as_percent_of_their_mean_size": 31.3}, "r²SCAN against HSE06": {"on_each_member's_sign": {"agree": 3, "disagree": 0}, "on_each_pair's_order": {"agree": 3, "disagree": 0}, "mean_difference": -0.22, "mean_absolute_difference_as_percent_of_the_mean_size": 39.5, "mean_absolute_difference_in_changes_between_members_as_percent_of_their_mean_size": 6.3}}}, {"quantity": "the formation energy of charge 0, in eV, with atoms exchanged with their elements", "methods_and_checks": ["Plane-wave PAW DFT, with waves that fade out about a cutoff of 510 eV and end at 561, the one k-point (¼, ¼, ¼) and 0.01 eV of Gaussian smearing. The meta-GGA r²SCAN and the screened hybrid HSE06 each relaxed all the atoms, at a fixed lattice. Each cell is a periodic stack of 200 to 350 atoms or so, and a charge's images are corrected for in a model of layered dielectrics. Each charge has the lowest form that a search found near that site with the charge kept at the defect. Where a level lies outside the stack's gap, one of its charges is only metastable, and may lie several eV over a form that gives its carrier to the bands. A layer's band edges are calculated apart, in the same functional on a k-mesh, and lined up by the potential at its inner atoms. They are the bulk material's, and lack a thin layer's confinement, though a monolayer's are those of the lone sheet. A crystal's have r²SCAN's shift from spin–orbit coupling, which nothing else has, and a glass's lie in the tails of its bands. Against 10 measured levels of dangling bonds at Si and SiC under SiO₂, HSE06 was 0.58 eV off on average (28% of the gap). That failed our check, as it did no better between like cases than predicting no change. On Si its +1/0 levels were on average 0.31 eV too low (28%), and its 0/−1 levels 0.13 eV too high (12%). On SiC those of a C adatom over a second-layer C, which may not be the measured centre, were 2.01 eV too high (62%). Against 46 measured levels of main-group defects in bulk crystals, placed in the middle of such stacks' channels, HSE06 gave a value for 43, and was 0.13 eV off on average (7% of the gap). That missed our marks, but beat predicting no change between like cases. Against 24 measured levels of transition metals placed likewise, HSE06 was 0.18 eV off on average (13% of the gap). That passed our check. Against 7 measured valence offsets of heterojunctions, HSE06 was 0.12 eV off on average (23% of their size). That missed our marks, but beat predicting no change between like cases. HSE06's isotropic hyperfine couplings were a median of 22% from 9 measured ones. That missed our marks, but beat predicting no change between like cases."], "members": [{"member": "25%: a vacancy of Si, 7.6 Å into the Si₀.₇₅Ge₀.₂₅ from interface 1, the (001) interface of Si₀.₇₅Ge₀.₂₅ under Si (at Si66, which was bonded to three Si and one Ge), from the valence edge of Si₀.₇₅Ge₀.₂₅", "HSE06": 3.73, "HISS": 4.36, "r²SCAN": 3.56}, {"member": "50%: a vacancy of Si, 7.7 Å into the Si₀.₅Ge₀.₅ from interface 1, the (001) interface of Si₀.₅Ge₀.₅ under Si (at Si66, which was bonded to two Ge and two Si), from the valence edge of Si₀.₅Ge₀.₅", "HSE06": 3.03, "HISS": 3.7, "r²SCAN": 2.92}, {"member": "100%: a vacancy of Ge, 8.0 Å into the Ge from interface 1, the (001) interface of Ge under Si (at Ge66, which was bonded to four Ge), from the valence edge of Ge", "HSE06": 1.68, "HISS": 2.45, "r²SCAN": 1.58}], "agreement": {"margin": 0.05, "all methods": {"on_each_member's_sign": {"agree": 3, "disagree": 0}, "on_each_pair's_order": {"agree": 3, "disagree": 0}}, "HISS against HSE06": {"on_each_member's_sign": {"agree": 3, "disagree": 0}, "on_each_pair's_order": {"agree": 3, "disagree": 0}, "mean_difference": 0.69, "mean_absolute_difference_as_percent_of_the_mean_size": 24.5, "mean_absolute_difference_in_changes_between_members_as_percent_of_their_mean_size": 6.8}, "r²SCAN against HSE06": {"on_each_member's_sign": {"agree": 3, "disagree": 0}, "on_each_pair's_order": {"agree": 3, "disagree": 0}, "mean_difference": -0.127, "mean_absolute_difference_as_percent_of_the_mean_size": 4.5, "mean_absolute_difference_in_changes_between_members_as_percent_of_their_mean_size": 3.4}}}, {"quantity": "the formation energy of charge −1, in eV, with atoms exchanged with their elements and the Fermi level at the valence edge that each member names", "methods_and_checks": ["Plane-wave PAW DFT, with waves that fade out about a cutoff of 510 eV and end at 561, the one k-point (¼, ¼, ¼) and 0.01 eV of Gaussian smearing. The meta-GGA r²SCAN and the screened hybrid HSE06 each relaxed all the atoms, at a fixed lattice. Each cell is a periodic stack of 200 to 350 atoms or so, and a charge's images are corrected for in a model of layered dielectrics. Each charge has the lowest form that a search found near that site with the charge kept at the defect. Where a level lies outside the stack's gap, one of its charges is only metastable, and may lie several eV over a form that gives its carrier to the bands. A layer's band edges are calculated apart, in the same functional on a k-mesh, and lined up by the potential at its inner atoms. They are the bulk material's, and lack a thin layer's confinement, though a monolayer's are those of the lone sheet. A crystal's have r²SCAN's shift from spin–orbit coupling, which nothing else has, and a glass's lie in the tails of its bands. Against 10 measured levels of dangling bonds at Si and SiC under SiO₂, HSE06 was 0.58 eV off on average (28% of the gap). That failed our check, as it did no better between like cases than predicting no change. On Si its +1/0 levels were on average 0.31 eV too low (28%), and its 0/−1 levels 0.13 eV too high (12%). On SiC those of a C adatom over a second-layer C, which may not be the measured centre, were 2.01 eV too high (62%). Against 46 measured levels of main-group defects in bulk crystals, placed in the middle of such stacks' channels, HSE06 gave a value for 43, and was 0.13 eV off on average (7% of the gap). That missed our marks, but beat predicting no change between like cases. Against 24 measured levels of transition metals placed likewise, HSE06 was 0.18 eV off on average (13% of the gap). That passed our check. Against 7 measured valence offsets of heterojunctions, HSE06 was 0.12 eV off on average (23% of their size). That missed our marks, but beat predicting no change between like cases. HSE06's isotropic hyperfine couplings were a median of 22% from 9 measured ones. That missed our marks, but beat predicting no change between like cases."], "members": [{"member": "25%: a vacancy of Si, 7.6 Å into the Si₀.₇₅Ge₀.₂₅ from interface 1, the (001) interface of Si₀.₇₅Ge₀.₂₅ under Si (at Si66, which was bonded to three Si and one Ge), from the valence edge of Si₀.₇₅Ge₀.₂₅", "HSE06": 4.3, "HISS": 5.1, "r²SCAN": 3.9}, {"member": "50%: a vacancy of Si, 7.7 Å into the Si₀.₅Ge₀.₅ from interface 1, the (001) interface of Si₀.₅Ge₀.₅ under Si (at Si66, which was bonded to two Ge and two Si), from the valence edge of Si₀.₅Ge₀.₅", "HSE06": 3.43, "HISS": 4.24, "r²SCAN": 3.1}, {"member": "100%: a vacancy of Ge, 8.0 Å into the Ge from interface 1, the (001) interface of Ge under Si (at Ge66, which was bonded to four Ge), from the valence edge of Ge", "HSE06": 1.76, "HISS": 2.68, "r²SCAN": 1.46}], "agreement": {"margin": 0.05, "all methods": {"on_each_member's_sign": {"agree": 3, "disagree": 0}, "on_each_pair's_order": {"agree": 3, "disagree": 0}}, "HISS against HSE06": {"on_each_member's_sign": {"agree": 3, "disagree": 0}, "on_each_pair's_order": {"agree": 3, "disagree": 0}, "mean_difference": 0.843, "mean_absolute_difference_as_percent_of_the_mean_size": 26.7, "mean_absolute_difference_in_changes_between_members_as_percent_of_their_mean_size": 4.7}, "r²SCAN against HSE06": {"on_each_member's_sign": {"agree": 3, "disagree": 0}, "on_each_pair's_order": {"agree": 3, "disagree": 0}, "mean_difference": -0.343, "mean_absolute_difference_as_percent_of_the_mean_size": 10.9, "mean_absolute_difference_in_changes_between_members_as_percent_of_their_mean_size": 3.9}}}, {"quantity": "the formation energy of charge −2, in eV, with atoms exchanged with their elements and the Fermi level at the valence edge that each member names", "methods_and_checks": ["Plane-wave PAW DFT, with waves that fade out about a cutoff of 510 eV and end at 561, the one k-point (¼, ¼, ¼) and 0.01 eV of Gaussian smearing. The meta-GGA r²SCAN and the screened hybrid HSE06 each relaxed all the atoms, at a fixed lattice. Each cell is a periodic stack of 200 to 350 atoms or so, and a charge's images are corrected for in a model of layered dielectrics. Each charge has the lowest form that a search found near that site with the charge kept at the defect. Where a level lies outside the stack's gap, one of its charges is only metastable, and may lie several eV over a form that gives its carrier to the bands. A layer's band edges are calculated apart, in the same functional on a k-mesh, and lined up by the potential at its inner atoms. They are the bulk material's, and lack a thin layer's confinement, though a monolayer's are those of the lone sheet. A crystal's have r²SCAN's shift from spin–orbit coupling, which nothing else has, and a glass's lie in the tails of its bands. Against 10 measured levels of dangling bonds at Si and SiC under SiO₂, HSE06 was 0.58 eV off on average (28% of the gap). That failed our check, as it did no better between like cases than predicting no change. On Si its +1/0 levels were on average 0.31 eV too low (28%), and its 0/−1 levels 0.13 eV too high (12%). On SiC those of a C adatom over a second-layer C, which may not be the measured centre, were 2.01 eV too high (62%). Against 46 measured levels of main-group defects in bulk crystals, placed in the middle of such stacks' channels, HSE06 gave a value for 43, and was 0.13 eV off on average (7% of the gap). That missed our marks, but beat predicting no change between like cases. Against 24 measured levels of transition metals placed likewise, HSE06 was 0.18 eV off on average (13% of the gap). That passed our check. Against 7 measured valence offsets of heterojunctions, HSE06 was 0.12 eV off on average (23% of their size). That missed our marks, but beat predicting no change between like cases. HSE06's isotropic hyperfine couplings were a median of 22% from 9 measured ones. That missed our marks, but beat predicting no change between like cases."], "members": [{"member": "25%: a vacancy of Si, 7.6 Å into the Si₀.₇₅Ge₀.₂₅ from interface 1, the (001) interface of Si₀.₇₅Ge₀.₂₅ under Si (at Si66, which was bonded to three Si and one Ge), from the valence edge of Si₀.₇₅Ge₀.₂₅", "HSE06": 5.05, "HISS": 6.15, "r²SCAN": 4.44}, {"member": "50%: a vacancy of Si, 7.7 Å into the Si₀.₅Ge₀.₅ from interface 1, the (001) interface of Si₀.₅Ge₀.₅ under Si (at Si66, which was bonded to two Ge and two Si), from the valence edge of Si₀.₅Ge₀.₅", "HSE06": 4.08, "HISS": 5.2, "r²SCAN": 3.51}, {"member": "100%: a vacancy of Ge, 8.0 Å into the Ge from interface 1, the (001) interface of Ge under Si (at Ge66, which was bonded to four Ge), from the valence edge of Ge", "HSE06": 2.03, "HISS": 3.17, "r²SCAN": 1.52}], "agreement": {"margin": 0.05, "all methods": {"on_each_member's_sign": {"agree": 3, "disagree": 0}, "on_each_pair's_order": {"agree": 3, "disagree": 0}}, "HISS against HSE06": {"on_each_member's_sign": {"agree": 3, "disagree": 0}, "on_each_pair's_order": {"agree": 3, "disagree": 0}, "mean_difference": 1.12, "mean_absolute_difference_as_percent_of_the_mean_size": 30.1, "mean_absolute_difference_in_changes_between_members_as_percent_of_their_mean_size": 1.3}, "r²SCAN against HSE06": {"on_each_member's_sign": {"agree": 3, "disagree": 0}, "on_each_pair's_order": {"agree": 3, "disagree": 0}, "mean_difference": -0.563, "mean_absolute_difference_as_percent_of_the_mean_size": 15.1, "mean_absolute_difference_in_changes_between_members_as_percent_of_their_mean_size": 3.3}}}]}